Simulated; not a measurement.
{"formula": "BiCuTeO6", "space_group": "P2/c", "property": "Bader charges", "method": {"name": "r²SCAN+U (U = 3 eV on Cu), with Bader's analysis of the density", "program": "our DFT code", "known_error": "In our tests on over 100 crystals, our DFT code's and VASP's mean charges of an element differed by 0.01 e in the median, and by about 0.3 e at most, in perchlorates, where our DFT code's match a calculation with all the electrons."}, "notes": ["Sites are numbered by element in the order of the structure's list, and are given only where an element's atoms differ by 0.05 e or more.", "A Bader charge is not an oxidation state: in a salt it's usually smaller, and in an alloy it also counts how the atoms share the space.", "Our own script averages the atoms' charges, and gives any maximum of the density on a bond between two like atoms of a non-metal or metalloid to those atoms.", "The values leave out spin–orbit coupling.", "The remaining notes are on the crystal's structure and ground state.", "In our tests on ten oxides and oxychlorides of divalent Cu, the gap in r²SCAN with a U missed measured ones by 0.4 eV on average, and was from 1.0 too narrow to 0.4 too wide.", "r²SCAN+U can choose the wrong magnetic order, or give one to a crystal that really has none.", "Where Cu is beyond divalent, the gap and the moments can be false: r²SCAN with a U gave both to LaCuO₃, whose films are paramagnetic metals (Wang et al., arXiv:2504.07369, 2025).", "With a U, an order of the d orbitals can distort a crystal far more than it really does."], "caution": "The crystal's structure or ground state is in some doubt; see the notes after the results.", "values": {"mean_charges_e": {"Bi": 2.33, "Cu": 1.26, "Te": 3.37, "O": -1.16}, "charges_of_unlike_sites_e": {"Bi1": 2.6, "Bi2": 2.05, "O1": -1.19, "O2": -1.15, "O3": -1.21, "O4": -1.16, "O5": -1.18, "O6": -1.07}, "mean_basin_volumes_Å3": {"Cu": 12.6, "Bi": 15.8, "Te": 8.7, "O": 14.5}}, "structure": {"cell": {"a": 5.633, "b": 9.639, "c": 10.259, "beta": 116.56}, "sites": [["Bi", "2e", 0, 0.1428, 0.25], ["Bi", "2f", 0.5, 0.666, 0.25], ["Cu", "4g", 0.2828, 0.3122, 0.0469], ["Te", "2e", 0, 0.4638, 0.25], ["Te", "2f", 0.5, 0.993, 0.25], ["O", "4g", 0.2041, 0.4668, 0.1427], ["O", "4g", 0.2261, 0.3143, 0.3734], ["O", "4g", 0.2438, 0.3965, 0.8739], ["O", "4g", 0.249, 0.1462, 0.1362], ["O", "4g", 0.2808, 0.1451, 0.6237], ["O", "4g", 0.2998, 0.0048, 0.3625]], "relaxed_in": "r²SCAN+U (U = 3 eV on Cu)", "starting_structure": "a guess, made by putting other elements into a known structure and scaling its cell"}, "ground_state": {"method": "r²SCAN+U", "program": "our DFT code", "energy_above_hull_meV_per_atom": 169, "magnetic_order": "antiferromagnetic"}, "notes_on_the_results": {"notes": ["The remaining notes are on the crystal's structure and ground state.", "The crystal's relaxation began in space group P-31c with 18 atoms in the primitive cell, and didn't keep that symmetry.", "Against the structure on which the magnetic orders were first compared, the lowest one's relaxation strains the crystal by up to 5.7% and shifts atoms by up to 0.88 Å.", "The ground state's band edges weren't searched for again with spin–orbit coupling, so its gap with that may be too wide."]}, "run_times": {"this_property": ["Our DFT code, r²SCAN+U single point with Bader charges (72 atoms, 192 k-points, spin-polarised): 12 min on 32 vCPUs (Intel Xeon)."]}}